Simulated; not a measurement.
{"formula": "MgZnInCl5", "space_group": "C2/c", "property": "relaxed structure and formation energy", "method": {"name": "r²SCAN+rVV10", "program": "dft"}, "notes": ["A learned potential took the relaxation's first steps, and DFT finished it. No distortion of lower symmetry was looked for, except any that an order of spins or orbitals brings, so the crystal may be unstable against one.", "The hull is built from a list of measured and predicted phases of these elements, in the same method. Most of those were relaxed by a learned potential and then loosely by DFT, which in a few left the potential's cell as it was.", "A label such as Cl1 counts that element's sites, in the structure's order.", "The formation energy is relative to hcp Mg, hcp Zn, fcc In and Cl₂ molecules.", "Our list of phases has no other structure of this formula, so none was compared.", "The gap of a halide in r²SCAN+rVV10 is typically 25 to 35% too narrow, by our tests."], "structure": {"cell": {"a": 8.522, "b": 11.301, "c": 9.041, "beta": 111.91}, "sites": [["Mg", "4a", 0, 0, 0], ["Zn", "4e", 0, 0.3151, 0.25], ["In", "4e", 0, 0.6594, 0.25], ["Cl", "4e", 0, 0.9272, 0.25], ["Cl", "8f", 0.1143, 0.2024, 0.1082], ["Cl", "8f", 0.1951, 0.4249, 0.4431]], "relaxed_in": "r²SCAN+rVV10", "before_relaxation": {"source": "a calculated one from the Alexandria database", "space_group": "C2/c", "cell": {"a": 8.792, "b": 11.556, "c": 9.283, "beta": 113.15}, "sites": [["Mg", "4a", 0, 0, 0], ["Zn", "4e", 0, 0.3132, 0.25], ["In", "4e", 0, 0.6638, 0.25], ["Cl", "4e", 0, 0.932, 0.25], ["Cl", "8f", 0.1073, 0.2024, 0.1063], ["Cl", "8f", 0.1953, 0.4297, 0.4313]]}}, "values": {"formation_energy_eV_per_atom": -1.6, "energy_above_hull_meV_per_atom": 24, "cohesive_energy_eV_per_atom": 3.19, "band_gap_eV": 3.63, "gap_is_direct": false, "least_direct_gap_eV": 3.66, "density_g_per_cm3": 3.14, "volume_Å3_per_atom": 25.25, "magnetic_order": "none", "dimensions_of_bonding": 3, "is_polar": false, "nearest_neighbours_Å": {"Zn–Cl": 2.27, "Mg–Cl": 2.41, "In–Cl": 3.03}, "neighbours": {"Mg": "6 Cl (2 at 2.41, 2 at 2.54 and 2 at 2.60 Å) [MgCl₆ octahedron, angles 85 to 95°]", "Zn": "4 Cl (2 at 2.27 and 2 at 2.28 Å) [ZnCl₄ tetrahedron, angles 103 to 114°]", "In": "7 Cl at 3.03 to 3.39 Å [2 more Cl at 3.85 Å]", "Cl1": "2 Mg at 2.41 Å (140° apart) and 1 In at 3.03 Å", "Cl2": "1 Zn at 2.27 Å, 1 Mg at 2.54 Å and 2 In at 3.09 and 3.39 Å", "Cl3": "1 Zn at 2.28 Å, 1 Mg at 2.60 Å and 1 In at 3.27 Å"}, "shortest_distances_of_other_pairs_Å": {"Zn–In": 3.89}, "lowest_mixture_of_other_formulas": [{"formula": "MgInCl3", "space_group": "Pnma", "share_of_atoms": 0.625, "formation_energy_eV_per_atom": -1.744, "structure_is_by_analogy": true}, {"formula": "ZnCl2", "space_group": "P4_2/nmc", "share_of_atoms": 0.375, "formation_energy_eV_per_atom": -1.424, "structure_is_from": "the Materials Project"}], "energy_above_that_mixture_meV_per_atom": 24}, "notes_on_the_results": {"notes": ["Through its 6 Cl, Mg shares edges with 4 In, and corners with 2 Mg (Mg–Cl–Mg 140°) and 4 Zn. Through its 4 Cl, Zn shares an edge with 1 In, and corners with 4 Mg and 4 In. Through its 7 Cl, In shares edges with 4 Mg, 1 Zn and 2 In, and corners with 4 Zn.", "No moments survive from a start with parallel spins.", "The band gap is indirect, from Γ to a point near k = (0.25, 0, −0.25). At their nearest, the two edges' k-points lie 0.22 Å⁻¹ apart. The least direct gap lies at a point near k = (0.17, 0, −0.19). Here k is in the reciprocal axes of the conventional cell."], "on_the_method": {"known_error": "On compounds with a large volume per atom in our tests, it missed measured formation enthalpies by 0.06 eV per atom and volumes by 1.7% on average. Its competing phases and elements may have used any of our builds. Put on one zero, their energies agreed within 0.13 meV per atom in nine of ten, but about one magnetic run in fifty ended in another state."}}, "run_times": {"relaxation_and_ground_state": ["The learned potential PET-MAD, first guess at the structure, which DFT may not use (16 atoms): 14 s on 4 vCPUs (Intel Xeon).", "r²SCAN+rVV10 single point (16 atoms, 24 k-points, spin-polarised): 11 s on 4 vCPUs (AMD EPYC).", "r²SCAN+rVV10 relaxation, 2 runs (16 atoms): 17 s (24 k-points, 6 steps) and 18 s (96 k-points, 2 steps) on 16 vCPUs (Intel Xeon).", "r²SCAN+rVV10 single point with band energies, 3 runs (16 atoms, 24 k-points): from 6 s (bands at 30 k-points) to 9 s (bands at 73 k-points) on 16 vCPUs, summing to 23 s.", "Together these used 17 vCPU-minutes."]}}